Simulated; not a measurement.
{"material": "amorphous Si₇₈B₂₂ oxynitride with 16% N", "nominal_atomic_percent": {"B": 8.0, "N": 10.18, "O": 53.45, "Si": 28.36}, "how_its_cells_were_made": "The learned potential PET-MAD-S 1.6 cooled 6 melts of about 99 atoms (starting temperature 4000 to 4500 K) at 110 to 120 K/ps, with its pressure corrected to DFT's, to 45% of their starting temperature, and then to 300 K in a few ps. VASP, in r²SCAN+rVV10 without spin, then relaxed each glass's atoms and volume at 0 K. Springs kept the hot anions from pairing. So fast a quench leaves more disorder than a real glass has, and the composition may really crystallise or unmix.", "caution": "Some of these results are doubtful; see the notes after them.", "cell": "Number 5 of 6. One cell's values scatter about the glass's.", "atoms_in_the_cell": {"B": 8, "N": 10, "O": 53, "Si": 28}, "structure": {"method": "A learned potential's quench, last relaxed in r²SCAN+rVV10 by our DFT code.", "cubic_cell_side_angstrom": 11.102, "positions_angstrom": {"B": [[2.68, 9.96, 3.92], [0.87, 6.16, 10.48], [9.04, 11.06, 2.99], [7.73, 6.59, 6.45], [7.38, 0.42, 4.83], [1.14, 1.59, 4.07], [0.65, 1.1, 0.22], [6.15, 6.69, 8.14]], "N": [[1.77, 6.17, 5.11], [2.6, 9.03, 0.82], [8.05, 5.17, 6.64], [6.15, 6.61, 2.96], [2.68, 8.74, 4.65], [0.81, 2.41, 3.14], [3.95, 1.25, 6.33], [1.94, 3.62, 9.14], [0.94, 2.49, 0.36], [4.54, 7.19, 0.33]], "O": [[4.9, 9.72, 10.68], [0.39, 9.32, 8.39], [9.64, 9.95, 3.53], [8.83, 7.76, 2.46], [0.16, 7.77, 3.68], [4.27, 3.55, 11.08], [8.13, 0.65, 3.71], [8.71, 10.03, 10.71], [9.32, 8.01, 8.98], [6.13, 0.85, 7.83], [10.38, 2.96, 9.3], [8.15, 6.97, 5.19], [3.02, 8.08, 9.52], [3.16, 4.74, 6.9], [9.31, 0.38, 1.72], [7.6, 9.89, 8.36], [3.65, 10.92, 4.01], [4.38, 2.76, 8.64], [1.41, 0.26, 0.95], [10.82, 7.25, 6.83], [7.4, 4.58, 4.09], [2.53, 10.55, 9.58], [8.81, 1.15, 8.1], [1.46, 0.79, 5.04], [6.52, 8.87, 1.62], [6.11, 3.2, 6.78], [6.05, 0.69, 4.72], [2.6, 7.05, 2.63], [8.44, 1.63, 10.64], [6.17, 5.35, 8.38], [3.34, 2.08, 1.92], [1.49, 0.44, 7.54], [5.23, 7.45, 8.76], [5.27, 4.05, 2.44], [7.92, 11.08, 6.0], [1.9, 6.47, 0.21], [1.61, 10.11, 3.09], [6.98, 7.35, 7.28], [0.18, 5.0, 10.71], [2.75, 9.27, 7.25], [3.74, 5.4, 9.41], [4.9, 9.7, 5.9], [11.01, 9.07, 1.44], [10.75, 0.53, 10.59], [4.6, 5.16, 4.69], [0.49, 4.9, 7.17], [7.84, 3.45, 8.81], [2.53, 4.28, 1.82], [0.54, 6.91, 9.39], [7.06, 8.12, 10.37], [1.64, 2.77, 6.52], [10.17, 5.32, 4.93], [4.06, 7.12, 6.28]], "Si": [[1.34, 9.88, 1.52], [0.55, 3.52, 10.16], [3.64, 8.67, 6.06], [8.9, 2.32, 9.22], [1.77, 10.11, 8.2], [2.94, 7.36, 1.09], [4.0, 3.54, 1.58], [1.8, 4.04, 7.49], [5.12, 2.04, 7.39], [3.42, 5.75, 5.67], [9.26, 0.35, 0.11], [3.61, 3.8, 9.63], [10.82, 7.84, 8.37], [7.21, 7.67, 2.47], [1.76, 7.45, 3.97], [10.2, 8.62, 2.79], [8.19, 9.01, 9.58], [7.6, 0.19, 7.58], [5.76, 8.47, 0.21], [4.1, 6.89, 9.76], [4.66, 0.08, 5.25], [5.86, 5.11, 3.57], [0.23, 5.94, 5.96], [7.07, 4.23, 7.63], [3.3, 9.43, 10.43], [8.53, 5.34, 5.0], [2.22, 1.31, 6.42], [1.8, 2.78, 1.86]]}}, "density": {"method": "The volume that VASP's r²SCAN+rVV10 gave after the learned potential's quench.", "known_error": "It was 4% from the measured density (root mean square) in 45 oxide glasses and dense films.", "g_per_cm3": 2.26}, "thermal_conductivity": {"method": "Calculated by the harmonic theory of Allen and Feldman, in r²SCAN+rVV10 without spin, by our plane-wave PAW DFT code. That relaxed the cell's atoms again at its volume, to 0.003 eV/Å, and found its force constants by perturbation theory, at 500 eV and Γ. They were interpolated to 4×4×4 wavevectors, with the long-ranged forces of the Born charges. A mode's diffusivity sums its couplings to the others by the heat flux, and we gave that sum's delta function a Gaussian's standard deviation of 1.7 meV, which is four spacings of the lower half of the modes. The modes have Bose–Einstein statistics, and the structure is frozen at every temperature. Anharmonicity, the long free paths of sound waves, any electrons' heat and a film's interfaces are left out.", "known_error": "It usually reads low, and it failed its check on films. For about 55 bulk oxide glasses at room temperature, it gave a median 0.8 of the measured value, and 0.65 to 1.1 for eight in ten. About a quarter of those were measured as diffusivities, which we multiplied by our own heat capacities. For 19 oxide and nitride films the median was 0.8 too, but that range was 0.5 to 1.6, and it predicted the changes between one laboratory's films no better than assuming none. In–Zn and In–Ga–Zn oxides read 0.45 to 0.75, and no oxide of Hf or Zr could be checked. Other temperatures are nearly unchecked, and the cold values can be much lower still, as Si₃N₄'s was at 100 K.", "at_300_k_w_per_m_k": 0.868, "along_x_y_and_z_at_300_k_w_per_m_k": [0.943, 0.744, 0.916], "by_temperature_w_per_m_k": {"100 K": 0.396, "150 K": 0.572, "200 K": 0.7, "250 K": 0.796, "300 K": 0.868, "400 K": 0.968, "500 K": 1.03, "600 K": 1.07}}, "dielectric_response": {"method": "Perturbation theory in r²SCAN+rVV10 by our DFT code, on a shifted 2×2×2 mesh, with the ions' part from the harmonic modes at Γ. One soft mode can dominate that part in a cell.", "known_error": "These weren't themselves checked against measurements. In 356 oxide cells both constants were a median 2% above those of a method in VASP, whose static constant erred by about 25% against measured oxides. That one was 1.6 to 1.8 times too high for five of nine films with much La or Zr, and only 0.4 to 0.6 of the four highest measured constants, those of Nb₂O₅, SrTa₂O₆, LaLuO₃ and a bismuth borate.", "electronic_dielectric_constant": 2.37, "static_dielectric_constant": 4.2, "mean_born_charges_e": {"B": 2.11, "N": -1.89, "O": -1.65, "Si": 3.2}}, "notes_on_the_results": {"caution": ["In this cell, as last relaxed in r²SCAN+rVV10 by our DFT code, boron has only two neighbours within 2 Å at 1 of 8 sites. The learned potential's fast quench often leaves such atoms, which a real glass needn't have. In r²SCAN+rVV10, cells with them typically have a harmonic mode at 1,800 to 2,100 cm⁻¹, which cells without them lack."]}, "run_times": ["r²SCAN+rVV10 relaxation, perturbation theory with a field and Allen–Feldman sums in our DFT code (99 atoms): 411 s on 16 vCPUs (AMD EPYC)."]}